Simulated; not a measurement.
{"material": "amorphous Zr₈₈Y₁₂ oxynitride with 23% N", "nominal_atomic_percent": {"N": 14.61, "O": 48.9, "Y": 4.38, "Zr": 32.12}, "how_its_cells_were_made": "The learned potential PET-MAD-S 1.6 cooled 6 melts of about 98 atoms (starting temperature 3500 to 4200 K) at 92 to 270 K/ps, with its pressure corrected to DFT's, to 45% of their starting temperature, and then to 300 K in a few ps. VASP, in r²SCAN+rVV10 without spin, then relaxed each glass's atoms and volume at 0 K. Springs kept the hot anions from pairing. So fast a quench leaves more disorder than a real glass has, and the composition may really crystallise or unmix.", "cell": "Number 5 of 6. One cell's values scatter about the glass's.", "atoms_in_the_cell": {"N": 15, "O": 49, "Y": 5, "Zr": 32}, "structure": {"method": "A learned potential's quench, last relaxed in r²SCAN+rVV10 by our DFT code.", "cubic_cell_side_angstrom": 10.962, "positions_angstrom": {"N": [[10.64, 3.26, 10.38], [9.29, 4.77, 2.83], [8.61, 9.97, 2.59], [1.11, 7.76, 3.52], [6.15, 7.01, 2.15], [3.26, 8.86, 6.32], [10.11, 3.45, 7.7], [4.59, 3.16, 5.12], [2.51, 0.97, 8.53], [8.7, 10.6, 10.59], [4.66, 2.73, 8.86], [5.8, 0.68, 3.24], [2.84, 6.34, 8.16], [7.95, 2.26, 9.35], [1.79, 5.14, 4.87]], "O": [[6.1, 9.85, 0.64], [9.33, 8.63, 5.36], [10.73, 0.04, 4.23], [3.53, 4.24, 7.04], [5.03, 10.66, 9.41], [5.82, 5.17, 8.37], [7.95, 5.17, 10.05], [5.69, 1.79, 0.08], [10.56, 0.79, 7.22], [3.28, 5.09, 0.03], [3.32, 7.67, 0.83], [1.03, 7.07, 6.25], [5.36, 7.52, 9.68], [9.73, 7.45, 2.25], [2.6, 10.63, 3.13], [1.75, 2.15, 3.62], [9.79, 2.63, 5.02], [3.83, 8.38, 3.63], [3.08, 10.49, 0.56], [6.23, 4.44, 0.81], [2.33, 0.46, 5.89], [0.11, 6.11, 8.26], [10.94, 0.68, 9.82], [0.28, 5.84, 10.81], [3.97, 5.84, 3.41], [2.29, 2.14, 0.49], [4.52, 6.48, 5.88], [10.77, 8.85, 10.19], [4.31, 3.61, 2.21], [1.56, 2.82, 6.64], [5.03, 0.67, 6.33], [6.24, 9.04, 4.51], [8.59, 6.0, 7.66], [7.24, 2.97, 3.65], [8.77, 8.5, 8.06], [8.2, 7.65, 10.74], [7.19, 3.25, 6.38], [3.03, 8.93, 9.05], [1.87, 3.9, 9.09], [6.82, 5.59, 4.91], [7.94, 0.73, 5.48], [9.97, 5.81, 5.2], [0.4, 9.06, 7.73], [1.44, 4.64, 2.28], [7.98, 0.05, 8.03], [7.95, 1.92, 1.35], [6.33, 8.03, 7.32], [10.6, 1.5, 1.82], [0.5, 9.8, 1.76]], "Y": [[3.99, 10.34, 4.76], [1.34, 7.4, 9.59], [7.55, 9.59, 6.33], [8.93, 1.27, 3.33], [8.04, 5.96, 1.3]], "Zr": [[6.63, 9.82, 2.58], [8.58, 4.4, 4.64], [8.71, 2.01, 7.19], [9.45, 8.96, 0.69], [10.3, 9.1, 3.62], [5.53, 4.67, 6.29], [6.19, 1.76, 5.06], [7.36, 7.07, 8.88], [1.32, 4.2, 0.31], [4.6, 5.66, 1.51], [10.04, 7.26, 6.77], [9.54, 1.67, 0.1], [0.62, 1.55, 5.28], [3.71, 1.23, 10.16], [1.48, 5.03, 6.97], [2.11, 10.07, 7.52], [9.79, 4.81, 9.2], [6.04, 2.46, 2.01], [3.77, 4.76, 9.04], [1.53, 0.81, 1.88], [4.3, 7.73, 7.69], [0.64, 2.23, 8.65], [2.56, 7.15, 4.94], [3.58, 2.11, 7.05], [0.06, 5.81, 3.31], [2.33, 8.83, 2.21], [2.98, 3.83, 3.81], [6.5, 3.55, 9.83], [4.45, 9.06, 10.67], [5.63, 7.1, 4.1], [9.89, 10.18, 8.78], [6.93, 0.36, 9.89]]}}, "density": {"method": "The volume that VASP's r²SCAN+rVV10 gave after the learned potential's quench.", "known_error": "It was 4% from the measured density (root mean square) in 45 oxide glasses and dense films.", "g_per_cm3": 5.49}, "thermal_conductivity": {"method": "Calculated by the harmonic theory of Allen and Feldman, in r²SCAN+rVV10 without spin, by our plane-wave PAW DFT code. That relaxed the cell's atoms again at its volume, to 0.003 eV/Å, and found its force constants by perturbation theory, at 500 eV and Γ. They were interpolated to 4×4×4 wavevectors, with the long-ranged forces of the Born charges. A mode's diffusivity sums its couplings to the others by the heat flux, and we gave that sum's delta function a Gaussian's standard deviation of 1.1 meV, which is four spacings of the lower half of the modes. The modes have Bose–Einstein statistics, and the structure is frozen at every temperature. Anharmonicity, the long free paths of sound waves, any electrons' heat and a film's interfaces are left out.", "known_error": "It usually reads low, and it failed its check on films. For about 55 bulk oxide glasses at room temperature, it gave a median 0.8 of the measured value, and 0.65 to 1.1 for eight in ten. About a quarter of those were measured as diffusivities, which we multiplied by our own heat capacities. For 19 oxide and nitride films the median was 0.8 too, but that range was 0.5 to 1.6, and it predicted the changes between one laboratory's films no better than assuming none. In–Zn and In–Ga–Zn oxides read 0.45 to 0.75, and no oxide of Hf or Zr could be checked. Other temperatures are nearly unchecked, and the cold values can be much lower still, as Si₃N₄'s was at 100 K.", "at_300_k_w_per_m_k": 1.02, "along_x_y_and_z_at_300_k_w_per_m_k": [1.04, 0.985, 1.03], "by_temperature_w_per_m_k": {"100 K": 0.49, "150 K": 0.7, "200 K": 0.847, "250 K": 0.948, "300 K": 1.02, "400 K": 1.1, "500 K": 1.15, "600 K": 1.18}}, "dielectric_response": {"method": "Perturbation theory in r²SCAN+rVV10 by our DFT code, on a shifted 2×2×2 mesh, with the ions' part from the harmonic modes at Γ. One soft mode can dominate that part in a cell.", "known_error": "These weren't themselves checked against measurements. In 356 oxide cells both constants were a median 2% above those of a method in VASP, whose static constant erred by about 25% against measured oxides. That one was 1.6 to 1.8 times too high for five of nine films with much La or Zr, and only 0.4 to 0.6 of the four highest measured constants, those of Nb₂O₅, SrTa₂O₆, LaLuO₃ and a bismuth borate.", "electronic_dielectric_constant": 5.35, "static_dielectric_constant": 23.9, "mean_born_charges_e": {"N": -3.27, "O": -2.69, "Y": 3.94, "Zr": 5.03}}, "notes_on_the_results": {"remarks": ["4 of the 6 melts showed Bragg peaks at first, and ended amorphous only when cooled again, faster."]}, "run_times": ["r²SCAN+rVV10 relaxation, perturbation theory with a field and Allen–Feldman sums in our DFT code (101 atoms): 637 s on 16 vCPUs (AMD EPYC)."]}